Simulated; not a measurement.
{"formula": "Nb4VRh5", "space_group": "P4/mmm", "property": "magnetic ground state among collinear orders", "method": {"name": "r²SCAN", "program": "dft", "known_error": "On metals of V to Ni other than oxides and halides in our tests, it told rightly whether a magnet has a net moment or is an antiferromagnet in 82 of 96, made strong magnets' net moments 14% too large on average, and gave moments to 13 of 22 that have no magnetic order. Its competing phases and elements may have used any of our builds. Put on one zero, their energies agreed within 0.13 meV per atom in nine of ten, but about one magnetic run in fifty ended in another state."}, "notes": ["The moments are spins alone, and a site's is that within a sphere whose radius is about 0.4 of its atom's shortest bond.", "Plain r²SCAN's moments in the antiferromagnetic metals that we tested were about right where the measured ones are large, but 1 to 2 μB too high where those are about 2 μB or less. Plain r²SCAN also gives moments, small or large, to many metals that have no magnetic order."], "caution": "Some of these results are doubtful; see the notes after them.", "values": {"magnetic_order": "antiferromagnetic", "kind_of_order_is_decided_in_this_method": true, "net_moment_μB_per_formula_unit": 0.0, "site_moments_μB": {"V": [0.97, -0.97]}, "list_of_orders": [{"order": "parallel spins", "energy_meV_per_magnetic_atom": 0}, {"order": "spins opposed in none of the V–V pairs at 2.84 Å, none at 4.01 Å and all at 18.91 Å", "energy_meV_per_magnetic_atom": 0.7}, {"order": "the ground state's order (spins opposed in 1/4 of the V–V pairs at 2.84 Å, half at 4.01 Å and none at 18.91 Å)", "energy_meV_per_magnetic_atom": 3.4}, {"order": "spins opposed in 1/4 of the V–V pairs at 2.84 Å, half at 4.01 Å and all at 18.91 Å", "energy_meV_per_magnetic_atom": 10.5}]}, "structure": {"cell": {"a": 2.835, "c": 18.923}, "sites": [["Nb", "2g", 0, 0, 0.1937], ["Nb", "2g", 0, 0, 0.3976], ["V", "1a", 0, 0, 0], ["Rh", "1d", 0.5, 0.5, 0.5], ["Rh", "2h", 0.5, 0.5, 0.087], ["Rh", "2h", 0.5, 0.5, 0.2957]], "relaxed_in": "r²SCAN", "starting_structure": "a calculated one from the Alexandria database"}, "ground_state": {"method": "r²SCAN", "program": "dft", "energy_above_hull_meV_per_atom": 6}, "notes_on_the_results": {"notes": ["By their coarse meshes of k-points, the list's energies can be several meV off.", "Spins are opposed in 1/4 of the V–V pairs at 2.84 Å and in half at 4.01 Å. The spins form (100) layers 2.8 Å apart, two up and two down.", "This is the lowest state found from ten collinear starts. The list's distances and energies, per V, are from rougher runs with fewer k-points, on the structure relaxed from parallel spins. With the two compared states relaxed and with the full k-points, this state lies 5.9 meV per V below parallel spins. The list leaves out further states, from +31 up.", "In its magnetic order, a distortion shifts atoms by up to 0.05 Å, which is averaged out in the structure that is given."]}}